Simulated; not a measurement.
{"film": "amorphous TiSi₂O₆", "guest": "Cd", "charge": "+2", "method": "Plane-wave PAW DFT in our DFT code, at Γ, in fixed periodic cells with one added atom of the guest. Many starts were proposed by a learned potential, and r²SCAN found every structure here, with a cutoff of 330 eV, coarse grids and a held total spin. Energies are single points at those structures, with a free spin and the program's search for lower electronic states, in r²SCAN, r²SCAN+rVV10 and PBEsol at 570 eV, and in HSE06 and DD-PBE0 at 510 eV. (The cutoffs are smooth, and the program's warnings quote their upper ends, 10% higher.) Another method may prefer another site, spin or path than r²SCAN's. DD-PBE0 is PBE0 with 1/ε∞ of exact exchange, here 0.37. A full shell with a wide gap was tested for a magnetic state only in r²SCAN. There is no spin–orbit coupling, and no thermal or zero-point term. A cell's highest filled and lowest empty Kohn–Sham levels are given where they lie at the guest, shifted for its images, which can put them outside the gap.", "cells": "The film is modelled by 5 periodic cells, with no surface, which were chosen from 8 for a low energy and a wide gap. They were quenched from the melt, with springs to keep hot anions from pairing: 3 by the learned potential NEP89, under 1 GPa, at a median of about 10 K/ps and 2 by the learned potential PET-MAD-S 1.6 at a median of about 300 K/ps. The learned potential PET-MAD-S 1.6 then annealed each briefly and kept whichever of 210 or more local disturbances lowered it, and r²SCAN+rVV10 relaxed it to zero stress. This record uses 2 of them.", "check_against_measurements": "This film and charge haven't been checked. In the method's main check, which it missed, singly charged ions' barriers in SiO₂ and As₂Se₃ were about a quarter too low. Six looser comparisons were from 56% too low to 31% too high, and four disputed or doubtful measurements were missed by factors of 2 to 9.", "known_errors": "Cells' barriers scatter by a median 21% of their mean. A missed chain leaves a barrier too high, and a missed site too low. Searched twice as hard from another seed, 11 barriers under 2.8 eV moved by a mean of 7% (37% at worst). Higher ones are usually too high: 11 moved by a mean of 12% (39% at worst), mostly downwards. The RPA, at r²SCAN's structures, differed from 113 full shells' barriers by a mean of 4%, and VASP's r²SCAN from 14 barriers by 1%. In cells four times as large, 9 barriers at charge +1 moved by a mean of 1.4%, and 3 other saddles weren't found again. Real films have rarer and deeper traps, and other defects, than a few small cells do.", "film_alone": {"atoms_in_a_cell": {"O": 72, "Si": 24, "Ti": 12}, "density_g_per_cm3": 2.47, "r²SCAN_permittivity_at_Γ_as_a_median_of_three_cells": {"static": 5.7, "optical": 2.7}, "gap_at_Γ_eV": {"r²SCAN": 3.78, "r²SCAN+rVV10": 3.78, "PBEsol": 3.38, "HSE06": 5.08, "DD-PBE0": 7.1}}, "definitions": "A cell's barrier is the highest top on the lowest chain of hops found that takes the guest from its lowest site to a site at least 10 Å away, and counts from the lowest site. The search, in r²SCAN, pulled the guest from the low sites in many directions, ran elastic bands between some of them, converged the saddles that mattered, and relaxed to both sides of each. The other methods were run only at the first site and r²SCAN's one or two highest tops, so they can miss their own highest. It's that atom's own barrier, with no field and no other defect. The charge is the whole cell's, and the barrier has no correction for its images. The film's strain energy is that of its atoms as they stand, with the guest taken away, over the untouched film. Its lasting change compares the last site with the first, each emptied and relaxed. Two of the film's atoms count as bonded up to 0.33 Å over their covalent radii's sum, unless both are Si, Ge, B or P and they share two or more N, O or C neighbours. A bond is listed as broken or made only if their distance also changes by over 0.5 Å, and a metal's contacts with metals, Si or Ge aren't listed.", "this_charge's_mean_energy_over_the_stablest_at_mid-gap_eV": {"r²SCAN": 0.0, "HSE06": 0.0}, "mean_barrier_eV": {"r²SCAN": 1.57, "r²SCAN+rVV10": 1.57, "PBEsol": 1.57, "HSE06": 1.61, "DD-PBE0": 1.75}, "methods_spread_percent_of_r²SCAN's": 11, "methods_agree_on_the_cells'_order": false, "rates": {"about": "log₁₀ of the rate a second of such a move, from each method's mean barrier, with an assumed prefactor of 10¹³ a second, no field, and the film and the charge unchanged. An error of 0.2 eV is 1.5 powers of ten at 400 °C.", "100 °C": {"r²SCAN": -8.2, "r²SCAN+rVV10": -8.2, "PBEsol": -8.2, "HSE06": -8.7, "DD-PBE0": -10.6, "r²SCAN's_slowest_and_fastest_cells": [-9.6, -6.9]}, "400 °C": {"r²SCAN": 1.2, "r²SCAN+rVV10": 1.2, "PBEsol": 1.2, "HSE06": 0.9, "DD-PBE0": -0.1, "r²SCAN's_slowest_and_fastest_cells": [0.5, 2.0]}}, "by_cell": {"cell 1": {"search": "215 pulls and 17 bands met 71 sites and 21 converged saddles, in 7,594 force calls, of which the last 3,977 gained little or nothing.", "barrier_eV": {"r²SCAN": 1.67, "r²SCAN+rVV10": 1.73, "PBEsol": 1.69, "HSE06": 1.49, "DD-PBE0": 1.6}, "r²SCAN": {"lowest_site": {"film's_bonds_changed": {"broken": {"Ti–O": 2}, "made": {"Ti–O": 4}}, "neighbours_Å": "O 2.08, O 2.21, O 2.31, O 2.53, O 2.56", "guest's_Bader_charge_e": 1.39, "cell's_moment_μB": 0, "highest_filled_level": {"over_the_film's_valence_edge_eV": -0.71, "share_on_the_guest": 0.02}, "film's_strain_energy_eV": 2.8, "atoms_within_3.6_Å_of_the_guest_xyz": "O -1.62 -1.31 -0.10; O 1.67 0.55 1.33; O 1.11 -0.85 -1.85; O 0.52 -1.50 1.97; O -1.72 1.57 -1.06; O 0.69 -3.06 -0.49; Si 1.40 -0.41 2.86; Si 0.72 -2.44 -1.96; O 1.48 1.84 -2.24; Si -2.76 1.80 0.24; Si -3.08 -1.16 0.53; O -1.85 2.39 1.45; O -1.51 -0.11 -3.10; Ti 0.43 -3.24 1.31; O -3.43 0.42 0.70; Si 2.78 1.80 1.32; Si -1.93 1.39 -2.70"}, "highest_top": {"distance_from_the_lowest_site_Å": 5.5, "film's_bonds_changed_since_then": {"broken": {"Ti–O": 3}, "made": {"Ti–O": 1}}, "neighbours_Å": "O 2.30, O 2.30, O 2.31, O 2.40", "guest's_Bader_charge_e": 1.48, "cell's_moment_μB": 0, "lowest_empty_level": {"over_the_film's_valence_edge_eV": 1.45, "share_on_the_guest": 0.61}, "film's_strain_energy_eV": 1.67, "atoms_within_3.6_Å_of_the_guest_xyz": "O 1.51 -1.70 -0.35; O -0.68 -1.58 1.53; O -1.17 0.88 1.78; O 2.27 0.45 0.63; O -1.66 -2.31 -0.74; Si -1.11 -0.53 2.72; Si 2.70 -1.14 0.67; O -2.46 2.14 -0.10; Si -1.37 -2.88 0.77; O 1.72 2.80 -0.06; Si -2.69 1.58 1.41; Si 3.02 1.90 0.27; Si 1.74 -2.61 -1.74"}, "hops": [{"top_eV": 1.24, "top_is": "the highest point of a pull or a band, as no saddle converged", "neighbours_at_the_top_Å": "O 2.11, O 2.23, O 2.30, O 2.37", "next_site_eV": 0.1, "neighbours_there_Å": "O 2.16, O 2.23, O 2.30, O 2.48, O 2.50", "guest_moves_Å": 0.1, "film's_largest_move_Å": 0.4, "lesser_sites_passed": 2}, {"top_eV": 0.93, "neighbours_at_the_top_Å": "O 2.07, O 2.12, O 2.31, O 2.47", "next_site_eV": 0.75, "neighbours_there_Å": "O 2.10, O 2.20, O 2.24, O 2.44, O 2.46", "guest_moves_Å": 2.2, "film's_largest_move_Å": 0.4}, {"top_eV": 1.67, "neighbours_at_the_top_Å": "O 2.30, O 2.30, O 2.31, O 2.40", "next_site_eV": 0.66, "neighbours_there_Å": "O 2.12, O 2.29, O 2.33, O 2.58", "guest_moves_Å": 5.7, "film's_largest_move_Å": 0.5, "lesser_sites_passed": 2}, {"top_eV": 1.25, "neighbours_at_the_top_Å": "O 2.10, O 2.14, O 2.40", "next_site_eV": 0.87, "neighbours_there_Å": "O 2.21, O 2.21, O 2.28, O 2.32, O 2.54", "guest_moves_Å": 2.7, "film's_largest_move_Å": 0.6}, {"top_eV": 1.2, "neighbours_at_the_top_Å": "O 2.12, O 2.12, O 2.18", "next_site_eV": 0.85, "neighbours_there_Å": "O 2.33, O 2.42, O 2.51, O 2.52, O 2.53, O 2.54, O 2.56", "guest_moves_Å": 3.2, "film's_largest_move_Å": 0.5}, {"top_eV": 1.55, "neighbours_at_the_top_Å": "O 2.12, O 2.17, O 2.31", "next_site_eV": 1.37, "neighbours_there_Å": "O 2.25, O 2.25, O 2.27, O 2.50", "guest_moves_Å": 3.6, "film's_largest_move_Å": 1.0, "lesser_sites_passed": 1}], "film's_bonds_changed_at_the_end": {"broken": {"Si–O": 1, "Ti–O": 4}, "made": {"Ti–O": 2}}, "lasting_change_in_the_film_eV": 0.0}}, "cell 2": {"search": "195 pulls and 11 bands met 68 sites and 15 converged saddles, in 6,710 force calls, of which the last 3,855 gained little or nothing.", "barrier_eV": {"r²SCAN": 1.47, "r²SCAN+rVV10": 1.42, "PBEsol": 1.45, "HSE06": 1.73, "DD-PBE0": 1.9}, "r²SCAN": {"lowest_site": {"film's_bonds_changed": {"broken": {"Ti–O": 2}, "made": {"Ti–O": 5}}, "neighbours_Å": "O 2.11, O 2.13, O 2.13", "guest's_Bader_charge_e": 1.44, "cell's_moment_μB": 0, "film's_strain_energy_eV": 2.84, "atoms_within_3.6_Å_of_the_guest_xyz": "O -0.91 1.78 -0.68; O -1.03 -1.78 -0.56; O 1.77 -0.33 1.14; O -1.61 -0.11 -2.47; Si 2.42 0.72 2.23; Ti -2.53 1.30 -1.92; O -3.41 0.67 -0.47; Si -0.69 3.29 -1.18; Si -1.16 -3.37 -0.21"}, "highest_top": {"distance_from_the_lowest_site_Å": 0.9, "film's_bonds_changed_since_then": {"broken": {"Ti–O": 2}, "made": {"Ti–O": 3}}, "neighbours_Å": "O 2.17, O 2.23, O 2.30", "guest's_Bader_charge_e": 1.44, "cell's_moment_μB": 0, "film's_strain_energy_eV": 3.2, "atoms_within_3.6_Å_of_the_guest_xyz": "O 1.88 -0.90 0.61; O -1.11 1.10 -1.59; O -1.39 -1.57 -0.95; O 1.22 1.16 2.15; Si 2.45 0.16 1.74; O 1.47 2.70 -0.27; Ti -2.44 -0.20 -2.08; Si -0.99 2.65 -2.14"}, "hops": [{"top_eV": 1.47, "top_is": "the highest point of a pull or a band, as no saddle converged", "neighbours_at_the_top_Å": "O 2.17, O 2.23, O 2.30", "next_site_eV": 0.17, "neighbours_there_Å": "O 2.15, O 2.18, O 2.27, O 2.31", "guest_moves_Å": 2.3, "film's_largest_move_Å": 1.9, "lesser_sites_passed": 1}, {"top_eV": 0.62, "neighbours_at_the_top_Å": "O 2.24, O 2.36, O 2.47, O 2.56, O 2.66, O 2.69", "next_site_eV": 0.31, "neighbours_there_Å": "O 2.16, O 2.19, O 2.29, O 2.30", "guest_moves_Å": 3.2, "film's_largest_move_Å": 0.4}, {"top_eV": 1.1, "top_is": "the highest point of a pull or a band, as no saddle converged", "neighbours_at_the_top_Å": "O 2.15, O 2.32, O 2.33, O 2.55", "next_site_eV": 0.4, "neighbours_there_Å": "O 2.17, O 2.19, O 2.26, O 2.40, O 2.55", "guest_moves_Å": 0.7, "film's_largest_move_Å": 0.3}, {"top_eV": 1.42, "neighbours_at_the_top_Å": "O 2.07, O 2.13, O 2.35, O 2.60, O 2.65", "next_site_eV": 0.09, "neighbours_there_Å": "O 2.25, O 2.25, O 2.38, O 2.40, O 2.42", "guest_moves_Å": 6.1, "film's_largest_move_Å": 0.5, "lesser_sites_passed": 3}, {"top_eV": 0.69, "neighbours_at_the_top_Å": "O 2.25, O 2.26, O 2.36, O 2.48, O 2.54, O 2.68", "next_site_eV": 0.5, "neighbours_there_Å": "O 2.27, O 2.30, O 2.31, O 2.43, O 2.45", "guest_moves_Å": 3.0, "film's_largest_move_Å": 0.5, "lesser_sites_passed": 1}], "film's_bonds_changed_at_the_end": {"broken": {"Ti–O": 4}, "made": {"Ti–O": 2}}, "lasting_change_in_the_film_eV": -0.76}}}, "doubts": ["Some of these results are doubtful; see the notes after them."], "notes_on_the_results": {"doubts": ["The highest top in cell 2 is the highest point of a pull or a band, as no saddle converged, so it's rough, and more often too high than too low."]}, "run_times": ["further relaxations at one charge, in r²SCAN at the searches' cutoff, in our DFT code, 2 runs (109 atoms): 68 to 78 s each on one H100.", "a stretch of the search for hops, in r²SCAN at the searches' cutoff, in our DFT code, 2 runs (109 atoms): 815 to 849 s each on one H100.", "bands that could complete a lower chain, in r²SCAN at the searches' cutoff, in our DFT code (109 atoms): 44 s on one H100.", "single points in r²SCAN, with the search for lower states, in our DFT code, 8 runs (108 to 109 atoms): 207 to 624 s each on 8 vCPUs (AMD EPYC 9755).", "single points in r²SCAN, then r²SCAN+rVV10, then PBEsol, with the search for lower states, in our DFT code, 6 runs (109 atoms): 153 to 228 s each on 8 vCPUs (AMD EPYC 9755).", "single points in HSE06, then DD-PBE0, with the search for lower states, in our DFT code, 6 runs (109 atoms): 18 to 26 s each on one H100.", "relaxations of the film with the guest taken out, in r²SCAN at the searches' cutoff, in our DFT code, 2 runs (108 atoms): 384 to 512 s each on 4 vCPUs (AMD EPYC 9755)."]}